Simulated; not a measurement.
{"formula": "Ba3IrO7", "space_group": "P4/mbm", "property": "Raman spectrum", "method": {"name": "harmonic modes at Γ, from force constants by displacements in r²SCAN", "program": "The DFT code, with our own scripts for the modes and their symmetries", "known_error": "In our tests on 8 metals, half of 23 measured Raman lines were met within 2.1%, but three were 13 to 15% off."}, "notes": ["Only a few kinds of bond are examined in naming a mode's motion, so it may also stretch others.", "The lines' areas aren't calculated.", "Scattering by magnons is left out.", "The k-points can move a metal's low modes far: in our tests a denser mesh raised one by half in one metal, and made a large imaginary one real in another.", "The values leave out spin–orbit coupling.", "The remaining notes are on the crystal's structure and ground state.", "Without a U, r²SCAN can turn an insulating oxide or halide with moments into a metal.", "The magnetic orders were compared without spin–orbit coupling, which is strong on Ir, and can change which is lowest.", "r²SCAN can give a metal moments that are too large, or that the real one lacks, and can choose the wrong order."], "caution": "Some of these results are doubtful; see the notes after them.", "values": {"lines_allowed_by_symmetry": 16, "strongest_line_cm-1": null, "strongest_line_percent_of_area": null, "strongest_line_efficiency_1e-9_per_cm_per_sr": null, "total_efficiency_1e-9_per_cm_per_sr": null, "lines": [{"frequency_cm-1": 48, "symmetry": "B1g", "kinetic_energy_and_motion": "Ba 78%, O 22%"}, {"frequency_cm-1": 89, "symmetry": "Eg", "kinetic_energy_and_motion": "O 100%; turns IrO₆ groups"}, {"frequency_cm-1": 106, "symmetry": "Eg", "kinetic_energy_and_motion": "Ba 98%"}, {"frequency_cm-1": 110, "symmetry": "B1g", "kinetic_energy_and_motion": "O 78%, Ba 22%; turns IrO₆ groups"}, {"frequency_cm-1": 112, "symmetry": "A1g", "kinetic_energy_and_motion": "Ba 100%"}, {"frequency_cm-1": 134, "symmetry": "B2g", "kinetic_energy_and_motion": "Ba 100%"}, {"frequency_cm-1": 162, "symmetry": "Eg", "kinetic_energy_and_motion": "O 98%; turns IrO₆ groups"}, {"frequency_cm-1": 383, "symmetry": "B1g", "kinetic_energy_and_motion": "O 100%; bends IrO₆ groups"}, {"frequency_cm-1": 399, "symmetry": "Eg", "kinetic_energy_and_motion": "O 100%; bends IrO₆ groups"}, {"frequency_cm-1": 434, "symmetry": "B2g", "kinetic_energy_and_motion": "O 100%; bends IrO₆ groups"}, {"frequency_cm-1": 445, "symmetry": "A1g", "kinetic_energy_and_motion": "O 100%; bends IrO₆ groups"}, {"frequency_cm-1": 559, "symmetry": "Eg", "kinetic_energy_and_motion": "O 100%; stretches Ir–O antisymmetrically"}, {"frequency_cm-1": 579, "symmetry": "A1g", "kinetic_energy_and_motion": "O 100%; stretches Ir–O antisymmetrically"}, {"frequency_cm-1": 608, "symmetry": "B2g", "kinetic_energy_and_motion": "O 100%; stretches Ir–O antisymmetrically"}, {"frequency_cm-1": 672, "symmetry": "B2g", "kinetic_energy_and_motion": "O 100%; stretches Ir–O symmetrically"}, {"frequency_cm-1": 732, "symmetry": "A1g", "kinetic_energy_and_motion": "O 100%; stretches Ir–O symmetrically"}], "optical_modes_by_where_symmetry_allows_them": {"Raman": "4A1g + 3B1g + 4B2g + 5Eg", "infrared": "6A2u + 12Eu", "neither Raman nor infrared": "3A1u + 3A2g + 5B1u + B2u"}}, "structure": {"cell": {"a": 7.833, "c": 5.663}, "sites": [["Ba", "2a", 0, 0, 0], ["Ba", "4h", 0.1833, 0.6833, 0.5], ["Ir", "2d", 0, 0.5, 0], ["O", "2b", 0, 0, 0.5], ["O", "4g", 0.1701, 0.6701, 0], ["O", "8k", 0.3829, 0.8829, 0.2364]], "relaxed_in": "r²SCAN", "starting_structure": "a calculated one from the Alexandria database"}, "ground_state": {"method": "r²SCAN", "program": "dft", "energy_above_hull_meV_per_atom": 112, "magnetic_order": "ferromagnetic", "kind_of_order_is_decided_in_this_method": false}, "notes_on_the_results": {"notes": ["In r²SCAN the crystal has no gap, so any laser would be in resonance.", "The lowest frequency is too near zero to tell whether the crystal would distort, since for such a vibration a real one under 60 cm⁻¹ can't be told from an imaginary one.", "An imaginary mode, A2g at 30i cm⁻¹, isn't Raman-active, and so isn't among the lines.", "Its harmonic spectrum, by frozen waves, has a mode of 74i cm⁻¹ at M, so the crystal may distort at 0 K, and all of this is for the undistorted structure. r²SCAN can invent an imaginary mode in a magnetic metal: in our test it gave a stable ferromagnet (hcp Co) a large one, in two programs.", "The remaining notes are on the crystal's structure and ground state.", "The magnetic order is undecided, since the lowest states are too close to rank with confidence."]}, "run_times": {"this_property": ["r²SCAN finite-difference Γ-point phonons with their ground state (22 atoms, 250 k-points, spin-polarised): 34 min on 16 vCPUs (Intel Xeon)."]}}